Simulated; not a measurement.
{"formula": "Ba6Bi3As", "space_group": "P2_1/c", "property": "effective masses", "method": {"name": "r²SCAN+rVV10 without spin–orbit coupling or phonons, as the bare bands' conductivity masses, averaged over each edge's carriers at 300 K", "program": "The DFT code and BoltzTraP2 26.3.1"}, "notes": ["A carrier's mass is the harmonic mean over directions.", "The distance to the next band is the least at one k-point, among the states within 0.1 eV of the edge.", "Spin–orbit coupling on its heavy atoms can change the masses markedly.", "Coordinates of k are in the reciprocal axes of the conventional cell.", "The remaining notes are on the crystal's structure and ground state.", "The ground state's two gaps alone don't show whether spin–orbit coupling has inverted the bands.", "Without spin–orbit coupling, the gap in r²SCAN+rVV10 of a compound of Pb, Bi or Po can be far wider than the real one, as it is in PbTe and Bi₂Te₃.", "With spin–orbit coupling a gap in r²SCAN+rVV10 is usually too narrow, unless the bands are inverted, so it needn't be nearer the real one than the gap without."], "caution": "Some of these results are doubtful; see the notes after them.", "values": {"electron_mass_mₑ": 0.2, "electron_masses_by_direction_mₑ": {"at 19° from c": 0.19, "across that direction": 0.21}, "electron_density_of_states_mass_mₑ": 0.19, "effective_density_of_conduction_states_at_300_K_per_cm3": 2.1e+18, "conduction_bottom_at": "Γ", "distance_to_the_next_conduction_band_eV": 0.63, "hole_mass_mₑ": 3.2, "hole_masses_by_direction_mₑ": {"at 3° from [10−1]": 2.9, "along b": 2.9, "at 23° from the normal to the bc plane": 4.1}, "hole_density_of_states_mass_mₑ": 5.3, "effective_density_of_valence_states_at_300_K_per_cm3": 3e+20, "valence_top_at": "Γ", "distance_to_the_next_valence_band_eV": 0.0}, "structure": {"cell": {"a": 8.513, "b": 9.192, "c": 14.72, "beta": 125.18}, "sites": [["Ba", "4e", 0.1255, 0.1798, 0.4328], ["Ba", "4e", 0.2545, 0.6956, 0.4286], ["Ba", "4e", 0.4047, 0.0732, 0.2588], ["Bi", "2a", 0, 0, 0], ["Bi", "4e", 0.2207, 0.0816, 0.749], ["As", "2d", 0.5, 0, 0.5]], "relaxed_in": "r²SCAN+rVV10", "starting_structure": "a calculated one from the Alexandria database"}, "ground_state": {"method": "r²SCAN+rVV10", "program": "dft", "energy_above_hull_meV_per_atom": 62, "magnetic_order": "none"}, "notes_on_the_results": {"notes": ["Spin–orbit coupling may invert these bands, which would make these masses false.", "With spin–orbit coupling the valence top is at the zone-boundary point k = (0.5, 0.5, −0.5), so the holes' masses may differ from these."], "on_the_method": {"known_error": "We have no test on bands as narrow as its holes', whose masses depend strongly on the functional, and whose real carriers often hop as small polarons."}}, "run_times": {"this_property": ["r²SCAN+rVV10 single point with band energies, 6 runs (20 atoms, 24 k-points): from 22 s (bands at 22 k-points) to 2.1 min (bands at 320 k-points) on 16 vCPUs (AMD EPYC), summing to 7.4 min.", "BoltzTraP2, band interpolation and Boltzmann transport (20 atoms, 11 bands, 504 irreducible k-points): 9 s on 4 vCPUs (AMD EPYC).", "Together these used 2.0 vCPU-hours."]}}